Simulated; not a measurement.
{"formula": "LaPdF6", "space_group": "P-1", "property": "magnetic ordering temperature, exchange couplings and magnons", "method": {"name": "r²SCAN fit to collinear orders' energies, with a classical Monte Carlo", "program": "The DFT code and UppASD 6.0.2", "known_error": "On insulators in our tests, it came within a quarter of the measured ordering temperature for 8 of 17, and was mostly too high."}, "notes": ["These values belong to the calculated collinear order, which may well not be the real one, and another order would have others.", "The couplings are from the energies of collinear orders, with the relaxed crystal held. 30 runs were made, in cells of up to 32 atoms. The k-meshes have 24 to 48 points.", "The model leaves out anisotropy, which can hold a collinear order against a small gain.", "The Curie–Weiss temperature is much rougher than an ordering temperature, and can have the wrong sign where couplings compete.", "A coupling's neighbours are the number of such pairs that an atom of its first site has, on average.", "With the same couplings, quantum spins S would have mean-field and Curie–Weiss temperatures (S + 1)/S times as large as these classical ones.", "The remaining notes are on the crystal's structure and ground state.", "r²SCAN can choose the wrong magnetic order, or give one to a crystal that really has none."], "caution": "Some of these results are doubtful; see the notes after them.", "structure": {"cell": {"a": 4.288, "b": 4.801, "c": 5.583, "alpha": 80.09, "beta": 73.48, "gamma": 89.87}, "sites": [["La", "1a", 0, 0, 0], ["Pd", "1h", 0.5, 0.5, 0.5], ["F", "2i", 0.1421, 0.6061, 0.772], ["F", "2i", 0.2223, 0.1691, 0.5341], ["F", "2i", 0.4336, 0.7698, 0.1549]], "relaxed_in": "r²SCAN", "starting_structure": "a calculated one from the Alexandria database"}, "values": {"neel_temperature_K": 7.0, "mean_field_temperature_K": 16, "curie_weiss_temperature_K": -17, "model_keeps_the_order": false, "magnon_bandwidth_meV": null, "mean_spins_with_what_they_induce_μB": {"Pd": 1.0}, "chief_couplings": [{"pair": "Pd–Pd", "distance_Å": 4.29, "neighbours": 2, "spins": "parallel", "J_meV": -0.06}, {"pair": "Pd–Pd", "distance_Å": 4.8, "neighbours": 2, "spins": "parallel", "J_meV": -0.01}, {"pair": "Pd–Pd", "distance_Å": 5.58, "neighbours": 2, "spins": "opposed", "J_meV": -0.03}, {"pair": "Pd–Pd", "distance_Å": 6.0, "neighbours": 2, "spins": "opposed", "J_meV": -0.03}, {"pair": "Pd–Pd", "distance_Å": 6.44, "neighbours": 2, "spins": "parallel", "J_meV": 0.04}, {"pair": "Pd–Pd", "distance_Å": 6.44, "neighbours": 2, "spins": "parallel", "J_meV": 0.0}, {"pair": "Pd–Pd", "distance_Å": 6.71, "neighbours": 2, "spins": "opposed", "J_meV": -1.84}, {"pair": "Pd–Pd", "distance_Å": 7.06, "neighbours": 2, "spins": "opposed", "J_meV": -0.01}, {"pair": "Pd–Pd", "distance_Å": 8.25, "neighbours": 2, "spins": "opposed", "J_meV": -0.21}, {"pair": "Pd–Pd", "distance_Å": 8.58, "neighbours": 2, "spins": "parallel", "J_meV": 0.0}]}, "ground_state": {"method": "r²SCAN", "program": "dft", "energy_above_hull_meV_per_atom": 75, "magnetic_order": "antiferromagnetic"}, "notes_on_the_results": {"notes": ["They are fitted to E = −Σ J e·e over pairs of unit vectors, so a positive J favours parallel spins. There are 12 couplings, out to 8.6 Å, which take in those of longer bonds. Of the couplings, 2 are too small to tell from none, and taken as none. The fit misses the energies by 0.00 meV per spin, where those energies span 4.3 meV per spin.", "All of one atom's couplings add up to: Pd +4.19 meV. In such a sum each counts as positive where it favours this order. In the model, parallel spins lie 4.3 meV per spin above this order, with the structure held.", "Cooled in UppASD, the model ends in a spiral or canted state, 0.02 meV per spin below this order. That gain is 0.9% of the cooled state's energy. In that state the Pd–Pd pairs at 4.29 Å that are parallel in this order have a mean cosine of −0.90, and the Pd–Pd pairs at 6.00 Å that are opposed in this order have a mean cosine of +0.22.", "In a classical Monte Carlo (UppASD) the cooled state orders at 7.0 K, against 16 K in mean field. That state isn't the collinear order that was calculated, but is nearly level with it and has no net moment either, so its temperatures are taken for the crystal's.", "The remaining notes are on the crystal's structure and ground state.", "The crystal's relaxation moved far from the starting structure.", "Without a U, the gap in r²SCAN of a compound with moments on an open d shell can be several times too narrow."]}, "run_times": {"this_property": ["r²SCAN single point, 30 runs (spin-polarised): from 6 s (16 atoms, 48 k-points) to 17 s (32 atoms, 24 k-points) on 16 vCPUs (AMD EPYC), summing to 5.0 min.", "UppASD, classical Heisenberg Monte Carlo temperature scan with the model's ground state (2 spins and 20 couplings per cell, supercells of some thousands of spins): 56 s on 16 vCPUs (AMD EPYC).", "Together these used 94 vCPU-minutes."]}}